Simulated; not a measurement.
{"material": "amorphous Hf₀.₉B₀.₁O₁.₄₂N₀.₃₅ on Si", "family": "amorphous insulators on silicon, germanium and other cubic channels", "design": {"channel": "Si", "host": "Hf", "guest": "B", "share": 0.1, "nitrogen": 0.2}, "what": "one periodic stack of amorphous Hf₀.₉B₀.₁O₁.₄₂N₀.₃₅ and Si(001), with two interfaces", "formula": "Hf38B4N18O71Si88", "method": "A stack is periodic, with two abrupt interfaces on Si(001), and has no native oxide, interlayer, hydrogen or fixed charge. The insulator has just enough extra anions to take the electrons of the faces' cut bonds. The insulator was melted and quenched between the faces by the learned potential PET-MAD, with every mass set to 25 u, under restraints that keep the channel whole, its back bonds free of anions, the anions apart and the film unpolarised. Then r²SCAN relaxed it for up to about eight steps at one k-point, with the channel's inner planes held, and lined up the two sides by the potentials at their atoms. The insulator's edges are medians over 6 cells of the glass alone, which PET-MAD quenched and r²SCAN relaxed. They are from PBE0 with 1/ε∞ of exact exchange, in one snapshot of PET-MAD's zero-point and 300 K vibrations. The channel's edges are HSE06's at r²SCAN's lattice, with the valence edge raised as spin–orbit coupling raises r²SCAN's. The code is our DFT code, but for the channel's lattice and spin–orbit shift and the glass's ε∞, which are VASP's.", "check_against_measurements": {"summary": "This method failed its check, against internal photoemission from one group on 12 channels and photoemission from seven groups on silicon. Between channels, a change in the insulator's conduction edge over the channel's valence edge was 0.68 eV off (root mean square), where 0.5 was allowed and predicting no change gives 0.70. A change of insulator was 0.69 eV off for electrons, against 0.64, and 0.87 for holes, against 0.92. Without silica, both were about twice as far off as predicting no change. Against internal photoemission, the conduction edges of insulators other than silica lay 0.5 eV too low on silicon, on average, and 0.5 eV too high on germanium. Barriers for holes were 0.7 eV too high on average, and Al₂O₃'s and HfO₂'s on silicon 0.9 to 2.3 eV too high. Nine of the alloy channels weren't compared, SiGe among them. The channel's gap, which the barrier for electrons subtracts, is unchecked, as are the density, the permittivity and the bonds.", "properties": {}}, "caveats": ["The potential feels no long-range field, and it sets where the ions near the interface end up, and so the interface's dipole. Melting eight pairs again in r²SCAN moved their mean barriers by up to 0.7 eV, and the standard errors leave that out.", "A stack has a gap if r²SCAN gives it over 0.3 eV at its one k-point. The others are averaged in, and the mean is unsound if they are the majority.", "By our own rule, a cell is partly crystallised if its cations' strongest Bragg peak is over half a perfect crystal's. Glassy ones have 0.15 to 0.4 of it, and some lie between.", "The hybrid's gaps of these glasses can miss those of real films by about 2 eV either way. Silica's is 9.9 eV against a measured 8.9 (Afanas'ev and Stesmans, 2000)."], "against_photoemission": "This very pair wasn't compared. In the check's HfO₂ on Si, the insulator's conduction edge over the channel's valence edge is 0.65 eV below the median of 3 series of measurements (whose values span 0.1 eV), and the barrier for holes is 1.12 eV above the median of 6 series of measurements (whose values span 0.6 eV). In the check's Hf₀.₉Si₀.₁O₂ on Si, the insulator's conduction edge over the channel's valence edge is 0.25 eV below one group's measured value, and the barrier for holes is 0.63 eV above one group's measured value. Nitrogen moves the valence edge, and this design may miss by another amount.", "this_stack": {"electron_barrier_ev": 0.886, "hole_barrier_ev": 2.795, "r2scan_gap_at_one_k_point_ev": 0.917}, "mean_of_all_stacks": {"electron_barrier_ev": 1.328, "hole_barrier_ev": 2.351, "percent_with_a_gap": 90.0}, "partly_crystallised": false, "strongest_bragg_peak_of_the_cations": 0.258, "mean_atom_of_the_channel_faces": {"bonds_to_insulator_anions": 2.0, "bonds_to_insulator_cations": 0.062, "bonds_along_the_face": 0.0, "share_with_under_four_bonds": 0.0}, "largest_force_left_ev_angstrom": 0.084, "quench_ps": 13.8, "structure_from_learned_potential": {"lattice_angstrom": [[10.88, 0.0, 0.0], [0.0, 10.88, 0.0], [0.0, 0.0, 29.88]], "sites_fractional": [["Si", 0.0521, 0.0315, 0.4659], ["Si", 0.2435, 0.2516, 0.4521], ["Si", 0.9701, 0.4897, 0.4472], ["Si", 0.275, 0.7787, 0.4534], ["Si", 0.4935, 0.9789, 0.4614], ["Si", 0.7748, 0.2793, 0.467], ["Si", 0.4443, 0.4498, 0.4608], ["Si", 0.7656, 0.753, 0.4594], ["Si", 0.1197, 0.376, 0.4067], ["Si", 0.3772, 0.1203, 0.4126], ["Si", 0.1301, 0.8868, 0.4108], ["Si", 0.3756, 0.6183, 0.413], ["Si", 0.619, 0.3707, 0.4174], ["Si", 0.8822, 0.1252, 0.4207], ["Si", 0.6333, 0.8749, 0.4135], ["Si", 0.8569, 0.6242, 0.4051], ["Si", 0.9938, 0.2447, 0.3656], ["Si", 0.2545, 0.002, 0.3635], ["Si", 1.0, 0.752, 0.366], ["Si", 0.2483, 0.5035, 0.3642], ["Si", 0.5028, 0.2466, 0.367], ["Si", 0.7549, 0.0059, 0.3685], ["Si", 0.5028, 0.7486, 0.367], ["Si", 0.7366, 0.491, 0.3642], ["Si", 0.125, 0.125, 0.3186], ["Si", 0.375, 0.375, 0.3186], ["Si", 0.125, 0.625, 0.3186], ["Si", 0.375, 0.875, 0.3186], ["Si", 0.625, 0.125, 0.3186], ["Si", 0.875, 0.375, 0.3186], ["Si", 0.625, 0.625, 0.3186], ["Si", 0.875, 0.875, 0.3186], ["Si", 0.0, 0.0, 0.2731], ["Si", 0.25, 0.25, 0.2731], ["Si", 0.0, 0.5, 0.2731], ["Si", 0.25, 0.75, 0.2731], ["Si", 0.5, 0.0, 0.2731], ["Si", 0.75, 0.25, 0.2731], ["Si", 0.5, 0.5, 0.2731], ["Si", 0.75, 0.75, 0.2731], ["Si", 0.125, 0.375, 0.2276], ["Si", 0.375, 0.125, 0.2276], ["Si", 0.125, 0.875, 0.2276], ["Si", 0.375, 0.625, 0.2276], ["Si", 0.625, 0.375, 0.2276], ["Si", 0.875, 0.125, 0.2276], ["Si", 0.625, 0.875, 0.2276], ["Si", 0.875, 0.625, 0.2276], ["Si", 0.0, 0.25, 0.1821], ["Si", 0.25, 0.0, 0.1821], ["Si", 0.0, 0.75, 0.1821], ["Si", 0.25, 0.5, 0.1821], ["Si", 0.5, 0.25, 0.1821], ["Si", 0.75, 0.0, 0.1821], ["Si", 0.5, 0.75, 0.1821], ["Si", 0.75, 0.5, 0.1821], ["Si", 0.125, 0.125, 0.1365], ["Si", 0.375, 0.375, 0.1365], ["Si", 0.125, 0.625, 0.1365], ["Si", 0.375, 0.875, 0.1365], ["Si", 0.625, 0.125, 0.1365], ["Si", 0.875, 0.375, 0.1365], ["Si", 0.625, 0.625, 0.1365], ["Si", 0.875, 0.875, 0.1365], ["Si", 0.9969, 0.0025, 0.0892], ["Si", 0.2551, 0.2448, 0.0915], ["Si", 0.9999, 0.4986, 0.0906], ["Si", 0.2542, 0.7442, 0.0892], ["Si", 0.5052, 0.9954, 0.0902], ["Si", 0.7522, 0.2494, 0.0866], ["Si", 0.5, 0.5024, 0.0894], ["Si", 0.7479, 0.7514, 0.0939], ["Si", 0.1298, 0.3703, 0.0468], ["Si", 0.3804, 0.1173, 0.0452], ["Si", 0.121, 0.8664, 0.0475], ["Si", 0.3834, 0.6271, 0.0389], ["Si", 0.6269, 0.3834, 0.0427], ["Si", 0.877, 0.1238, 0.0368], ["Si", 0.6296, 0.8673, 0.0449], ["Si", 0.867, 0.6276, 0.05], ["Si", 0.0412, 0.2278, 0.9953], ["Si", 0.2333, 0.0025, 0.004], ["Si", 0.9817, 0.7528, 0.0025], ["Si", 0.2753, 0.4691, 0.0001], ["Si", 0.4917, 0.2596, 0.0008], ["Si", 0.7756, 0.9573, 0.9966], ["Si", 0.5292, 0.7382, 0.9921], ["Si", 0.7336, 0.5348, 0.9974], ["O", 0.2705, 0.0759, 0.5685], ["Hf", 0.1288, 0.3837, 0.7488], ["Hf", 0.783, 0.6354, 0.6105], ["O", 0.0461, 0.0318, 0.7297], ["O", 0.5514, 0.8802, 0.8252], ["O", 0.8096, 0.2004, 0.7276], ["O", 0.8939, 0.7996, 0.4815], ["Hf", 0.8826, 0.9002, 0.9077], ["O", 0.2112, 0.7538, 0.5023], ["O", 0.8825, 0.8581, 0.8365], ["O", 0.2973, 0.5021, 0.6056], ["O", 0.7142, 0.9837, 0.9463], ["O", 0.2852, 0.4713, 0.6967], ["N", 0.8913, 0.4854, 0.5943], ["O", 0.226, 0.5207, 0.7776], ["N", 0.8238, 0.2639, 0.6455], ["Hf", 0.6245, 0.5998, 0.8966], ["Hf", 0.6094, 0.0675, 0.7979], ["O", 0.8333, 0.7657, 0.6616], ["B", 0.3684, 0.8906, 0.9325], ["O", 0.4911, 0.52, 0.5056], ["Hf", 0.9835, 0.6894, 0.7083], ["Hf", 0.0289, 0.759, 0.5249], ["O", 0.4191, 0.2325, 0.8902], ["O", 0.6342, 0.5502, 0.5873], ["N", 0.6864, 0.0575, 0.8648], ["O", 0.7253, 0.245, 0.5172], ["B", 0.2726, 0.3873, 0.5861], ["O", 0.8335, 0.4795, 0.961], ["Hf", 0.8293, 0.2868, 0.7832], ["O", 0.3138, 0.9467, 0.7485], ["O", 0.5021, 0.598, 0.6685], ["O", 0.5747, 0.8646, 0.6844], ["O", 0.052, 0.8373, 0.9031], ["Hf", 0.3086, 0.637, 0.7291], ["Hf", 0.1961, 0.899, 0.6959], ["O", 0.2898, 0.0487, 0.671], ["O", 0.0075, 0.3283, 0.797], ["Hf", 0.1508, 0.9822, 0.8956], ["O", 0.6396, 0.7904, 0.5924], ["O", 0.5926, 0.3855, 0.6839], ["N", 0.0505, 0.9643, 0.5209], ["Hf", 0.7403, 0.869, 0.7098], ["O", 0.3702, 0.3483, 0.9794], ["O", 0.4716, 0.5829, 0.757], ["O", 0.5708, 0.204, 0.9593], ["Hf", 0.6272, 0.5519, 0.7204], ["N", 0.8882, 0.1243, 0.8216], ["O", 0.9565, 0.2502, 0.5552], ["Hf", 0.9982, 0.255, 0.8737], ["O", 0.9767, 0.5097, 0.7282], ["O", 0.422, 0.0877, 0.8053], ["O", 0.5555, 0.0017, 0.5113], ["N", 0.6573, 0.2496, 0.8159], ["Hf", 0.1887, 0.6599, 0.6165], ["O", 0.0989, 0.601, 0.5634], ["B", 0.5969, 0.3561, 0.7968], ["O", 0.0494, 0.3038, 0.69], ["O", 0.2755, 0.4139, 0.8604], ["Hf", 0.3794, 0.5437, 0.8216], ["O", 0.7063, 0.6142, 0.8364], ["Hf", 0.1, 0.1287, 0.5499], ["Hf", 0.3033, 0.8881, 0.5513], ["Hf", 0.5847, 0.922, 0.8985], ["O", 0.1552, 0.9496, 0.8251], ["O", 0.3943, 0.7216, 0.5727], ["O", 0.7809, 0.5451, 0.6737], ["Hf", 0.7888, 0.2057, 0.5794], ["O", 0.0237, 0.0707, 0.6226], ["O", 0.9138, 0.8245, 0.749], ["Hf", 0.6092, 0.2493, 0.8958], ["O", 0.0377, 0.652, 0.9682], ["O", 0.0508, 0.8348, 0.6623], ["N", 0.1415, 0.1607, 0.4828], ["O", 0.011, 0.5702, 0.4917], ["Hf", 0.9248, 0.4308, 0.6602], ["O", 0.6268, 0.4216, 0.9026], ["Hf", 0.4747, 0.7801, 0.639], ["O", 0.38, 0.879, 0.4796], ["Hf", 0.0074, 0.4427, 0.5454], ["O", 0.8866, 0.3869, 0.4781], ["O", 0.8241, 0.0014, 0.671], ["N", 0.8868, 0.8566, 0.9765], ["Hf", 0.9221, 0.9095, 0.6195], ["O", 0.4589, 0.6176, 0.8747], ["O", 0.1391, 0.1143, 0.9891], ["Hf", 0.3687, 0.1255, 0.7295], ["O", 0.1452, 0.7405, 0.7354], ["B", 0.7957, 0.1306, 0.8576], ["O", 0.7075, 0.7926, 0.89], ["O", 0.2136, 0.4857, 0.9494], ["Hf", 0.6141, 0.9737, 0.5735], ["N", 0.4766, 0.8313, 0.9485], ["O", 0.9841, 0.0609, 0.9033], ["O", 0.4234, 0.2357, 0.6755], ["Hf", 0.4188, 0.4216, 0.6561], ["O", 0.1662, 0.3497, 0.5673], ["N", 0.2665, 0.9494, 0.9518], ["Hf", 0.3966, 0.1216, 0.6186], ["O", 0.8102, 0.2296, 0.8877], ["N", 0.2569, 0.2453, 0.7615], ["Hf", 0.3391, 0.2558, 0.8237], ["Hf", 0.652, 0.2133, 0.6768], ["O", 0.729, 0.9519, 0.7699], ["O", 0.9873, 0.4388, 0.8775], ["Hf", 0.0067, 0.4865, 0.9395], ["Hf", 0.7234, 0.7802, 0.8138], ["O", 0.675, 0.7094, 0.5], ["O", 0.0574, 0.588, 0.6544], ["O", 0.3663, 0.3082, 0.5985], ["N", 0.0562, 0.2972, 0.9432], ["N", 0.6308, 0.631, 0.9698], ["Hf", 0.2624, 0.3203, 0.9174], ["O", 0.563, 0.1232, 0.7318], ["O", 0.6806, 0.422, 0.7686], ["N", 0.4399, 0.9408, 0.6], ["O", 0.3328, 0.7255, 0.7977], ["N", 0.4729, 0.3813, 0.8075], ["Hf", 0.3453, 0.8965, 0.8133], ["Hf", 0.5515, 0.648, 0.543], ["O", 0.371, 0.9176, 0.884], ["O", 0.1832, 0.1894, 0.8724], ["N", 0.3404, 0.3481, 0.4769], ["O", 0.1594, 0.8246, 0.584], ["O", 0.702, 0.7074, 0.7475], ["N", 0.3037, 0.7568, 0.669], ["Hf", 0.9809, 0.9643, 0.791], ["Hf", 0.9558, 0.1425, 0.6816], ["O", 0.8007, 0.0206, 0.5779], ["O", 0.9026, 0.7622, 0.5775], ["N", 0.5986, 0.1417, 0.6128]]}, "structure_after_r2scan": {"lattice_angstrom": [[10.88, 0.0, 0.0], [0.0, 10.88, 0.0], [0.0, 0.0, 29.88]], "sites_fractional": [["Si", 0.0506, 0.0329, 0.4639], ["Si", 0.243, 0.2539, 0.451], ["Si", 0.9686, 0.4917, 0.4457], ["Si", 0.2727, 0.779, 0.4521], ["Si", 0.4905, 0.98, 0.4592], ["Si", 0.7737, 0.2806, 0.4647], ["Si", 0.4439, 0.451, 0.4603], ["Si", 0.7628, 0.7537, 0.4575], ["Si", 0.1189, 0.3782, 0.4065], ["Si", 0.3767, 0.1218, 0.4121], ["Si", 0.1292, 0.8873, 0.4098], ["Si", 0.375, 0.6188, 0.4133], ["Si", 0.6179, 0.3726, 0.4172], ["Si", 0.8816, 0.1265, 0.4202], ["Si", 0.6318, 0.8769, 0.4126], ["Si", 0.8553, 0.625, 0.4041], ["Si", 0.9942, 0.2465, 0.3651], ["Si", 0.2555, 0.0026, 0.363], ["Si", 0.9996, 0.7521, 0.3653], ["Si", 0.2483, 0.5041, 0.3638], ["Si", 0.5032, 0.247, 0.3664], ["Si", 0.7551, 0.0066, 0.3676], ["Si", 0.502, 0.7482, 0.3667], ["Si", 0.7362, 0.4902, 0.3635], ["Si", 0.125, 0.125, 0.3186], ["Si", 0.375, 0.375, 0.3186], ["Si", 0.125, 0.625, 0.3186], ["Si", 0.375, 0.875, 0.3186], ["Si", 0.625, 0.125, 0.3186], ["Si", 0.875, 0.375, 0.3186], ["Si", 0.625, 0.625, 0.3186], ["Si", 0.875, 0.875, 0.3186], ["Si", 0.0, 0.0, 0.2731], ["Si", 0.25, 0.25, 0.2731], ["Si", 0.0, 0.5, 0.2731], ["Si", 0.25, 0.75, 0.2731], ["Si", 0.5, 0.0, 0.2731], ["Si", 0.75, 0.25, 0.2731], ["Si", 0.5, 0.5, 0.2731], ["Si", 0.75, 0.75, 0.2731], ["Si", 0.125, 0.375, 0.2276], ["Si", 0.375, 0.125, 0.2276], ["Si", 0.125, 0.875, 0.2276], ["Si", 0.375, 0.625, 0.2276], ["Si", 0.625, 0.375, 0.2276], ["Si", 0.875, 0.125, 0.2276], ["Si", 0.625, 0.875, 0.2276], ["Si", 0.875, 0.625, 0.2276], ["Si", 0.0, 0.25, 0.1821], ["Si", 0.25, 0.0, 0.1821], ["Si", 0.0, 0.75, 0.1821], ["Si", 0.25, 0.5, 0.1821], ["Si", 0.5, 0.25, 0.1821], ["Si", 0.75, 0.0, 0.1821], ["Si", 0.5, 0.75, 0.1821], ["Si", 0.75, 0.5, 0.1821], ["Si", 0.125, 0.125, 0.1365], ["Si", 0.375, 0.375, 0.1365], ["Si", 0.125, 0.625, 0.1365], ["Si", 0.375, 0.875, 0.1365], ["Si", 0.625, 0.125, 0.1365], ["Si", 0.875, 0.375, 0.1365], ["Si", 0.625, 0.625, 0.1365], ["Si", 0.875, 0.875, 0.1365], ["Si", 0.9976, 0.0019, 0.089], ["Si", 0.2555, 0.2449, 0.0913], ["Si", 0.9994, 0.4993, 0.0904], ["Si", 0.2536, 0.7451, 0.0891], ["Si", 0.5051, 0.9959, 0.0901], ["Si", 0.7526, 0.2497, 0.0867], ["Si", 0.5005, 0.5026, 0.0892], ["Si", 0.748, 0.7516, 0.0934], ["Si", 0.1291, 0.3703, 0.0461], ["Si", 0.3817, 0.1186, 0.0444], ["Si", 0.1218, 0.8674, 0.0463], ["Si", 0.384, 0.6288, 0.0383], ["Si", 0.6292, 0.3854, 0.0422], ["Si", 0.8769, 0.1246, 0.0363], ["Si", 0.6291, 0.8686, 0.0441], ["Si", 0.8682, 0.629, 0.0488], ["Si", 0.0426, 0.2277, 0.9943], ["Si", 0.2344, 0.0048, 0.0032], ["Si", 0.9819, 0.7551, 0.0014], ["Si", 0.2759, 0.4694, 0.0003], ["Si", 0.494, 0.2622, 0.0008], ["Si", 0.7758, 0.9589, 0.9962], ["Si", 0.5303, 0.7388, 0.9912], ["Si", 0.7343, 0.5364, 0.9968], ["O", 0.2691, 0.0777, 0.5672], ["Hf", 0.1276, 0.3873, 0.7471], ["Hf", 0.7821, 0.6392, 0.6094], ["O", 0.0431, 0.036, 0.7293], ["O", 0.552, 0.8855, 0.8231], ["O", 0.811, 0.2099, 0.7275], ["O", 0.8901, 0.8018, 0.4805], ["Hf", 0.8844, 0.9044, 0.9072], ["O", 0.2087, 0.7559, 0.5014], ["O", 0.8846, 0.8623, 0.8357], ["O", 0.2961, 0.5056, 0.6038], ["O", 0.7138, 0.9861, 0.9457], ["O", 0.2842, 0.4739, 0.6947], ["N", 0.8897, 0.4882, 0.5931], ["O", 0.2268, 0.5228, 0.7756], ["N", 0.822, 0.2669, 0.6445], ["Hf", 0.6292, 0.6035, 0.8959], ["Hf", 0.6084, 0.0696, 0.7966], ["O", 0.8295, 0.7708, 0.6606], ["B", 0.3694, 0.8903, 0.9313], ["O", 0.4924, 0.5181, 0.5059], ["Hf", 0.984, 0.6931, 0.7075], ["Hf", 0.0256, 0.7627, 0.5233], ["O", 0.4195, 0.2359, 0.8892], ["O", 0.6309, 0.5564, 0.5874], ["N", 0.6889, 0.0595, 0.8632], ["O", 0.7248, 0.246, 0.5152], ["B", 0.2721, 0.3909, 0.5844], ["O", 0.8325, 0.482, 0.9593], ["Hf", 0.8287, 0.2944, 0.7832], ["O", 0.3133, 0.9493, 0.7473], ["O", 0.4972, 0.602, 0.669], ["O", 0.5735, 0.8662, 0.6832], ["O", 0.0533, 0.8421, 0.9024], ["Hf", 0.3111, 0.6387, 0.7272], ["Hf", 0.1962, 0.9006, 0.6944], ["O", 0.2891, 0.0515, 0.6698], ["O", 0.0089, 0.332, 0.7955], ["Hf", 0.1527, 0.9859, 0.8955], ["O", 0.6388, 0.7958, 0.5911], ["O", 0.5915, 0.3894, 0.6827], ["N", 0.0491, 0.9667, 0.519], ["Hf", 0.7387, 0.8728, 0.7092], ["O", 0.372, 0.3504, 0.979], ["O", 0.4716, 0.5852, 0.7567], ["O", 0.5715, 0.2101, 0.9581], ["Hf", 0.626, 0.5549, 0.72], ["N", 0.8898, 0.1295, 0.8206], ["O", 0.9556, 0.2522, 0.5548], ["Hf", 0.9982, 0.2583, 0.8735], ["O", 0.9752, 0.5119, 0.7268], ["O", 0.4201, 0.0926, 0.8038], ["O", 0.5493, 0.0049, 0.5098], ["N", 0.6534, 0.2518, 0.8143], ["Hf", 0.1867, 0.6628, 0.6144], ["O", 0.0953, 0.6039, 0.5623], ["B", 0.5935, 0.3584, 0.7957], ["O", 0.0502, 0.3073, 0.6878], ["O", 0.2772, 0.4179, 0.8601], ["Hf", 0.378, 0.5477, 0.8207], ["O", 0.7184, 0.6179, 0.8364], ["Hf", 0.0999, 0.1313, 0.5475], ["Hf", 0.3022, 0.8905, 0.5495], ["Hf", 0.5864, 0.9256, 0.8977], ["O", 0.1554, 0.9534, 0.8246], ["O", 0.3927, 0.7254, 0.5711], ["O", 0.7799, 0.5501, 0.6728], ["Hf", 0.7865, 0.2105, 0.5779], ["O", 0.0219, 0.0725, 0.6227], ["O", 0.9135, 0.8257, 0.7483], ["Hf", 0.6097, 0.2536, 0.8946], ["O", 0.0368, 0.6558, 0.9659], ["O", 0.0479, 0.8391, 0.6617], ["N", 0.1398, 0.1616, 0.4809], ["O", 0.0094, 0.5718, 0.4905], ["Hf", 0.9223, 0.4342, 0.6593], ["O", 0.6274, 0.4255, 0.8999], ["Hf", 0.4742, 0.784, 0.6373], ["O", 0.3767, 0.8807, 0.4774], ["Hf", 0.0058, 0.4451, 0.5439], ["O", 0.8848, 0.3885, 0.4764], ["O", 0.8209, 0.0072, 0.671], ["N", 0.8874, 0.8605, 0.9757], ["Hf", 0.9178, 0.9141, 0.6191], ["O", 0.4667, 0.6241, 0.8715], ["O", 0.1416, 0.1158, 0.9858], ["Hf", 0.368, 0.1284, 0.7283], ["O", 0.1466, 0.7422, 0.7336], ["B", 0.7963, 0.1342, 0.856], ["O", 0.7089, 0.7977, 0.8887], ["O", 0.2145, 0.4866, 0.9493], ["Hf", 0.6122, 0.9774, 0.5715], ["N", 0.478, 0.8294, 0.9464], ["O", 0.9847, 0.0641, 0.9024], ["O", 0.4219, 0.2397, 0.6744], ["Hf", 0.4182, 0.4243, 0.6545], ["O", 0.1657, 0.354, 0.5653], ["N", 0.2695, 0.9495, 0.9513], ["Hf", 0.3941, 0.1251, 0.6173], ["O", 0.8098, 0.2359, 0.8855], ["N", 0.2564, 0.2479, 0.7602], ["Hf", 0.3359, 0.2584, 0.8229], ["Hf", 0.6514, 0.2163, 0.6757], ["O", 0.7338, 0.9572, 0.7694], ["O", 0.9886, 0.4422, 0.8772], ["Hf", 0.0065, 0.4886, 0.9394], ["Hf", 0.7267, 0.7832, 0.8129], ["O", 0.6725, 0.7108, 0.4986], ["O", 0.0551, 0.5927, 0.6528], ["O", 0.365, 0.3113, 0.597], ["N", 0.0538, 0.2981, 0.9422], ["N", 0.6325, 0.6325, 0.9687], ["Hf", 0.2648, 0.3234, 0.917], ["O", 0.5629, 0.1226, 0.7302], ["O", 0.6781, 0.4264, 0.768], ["N", 0.4394, 0.9448, 0.5986], ["O", 0.332, 0.7292, 0.796], ["N", 0.4703, 0.385, 0.8066], ["Hf", 0.3435, 0.8995, 0.8122], ["Hf", 0.549, 0.6498, 0.5414], ["O", 0.37, 0.9189, 0.8826], ["O", 0.1843, 0.1933, 0.8716], ["N", 0.3387, 0.3509, 0.4763], ["O", 0.1597, 0.8282, 0.5827], ["O", 0.6993, 0.7115, 0.7468], ["N", 0.3022, 0.7599, 0.667], ["Hf", 0.9795, 0.9689, 0.7904], ["Hf", 0.9558, 0.1464, 0.6809], ["O", 0.7988, 0.0243, 0.5769], ["O", 0.902, 0.7663, 0.5768], ["N", 0.5971, 0.1456, 0.6118]]}, "definitions": "The barrier for holes is the channel's valence edge less the insulator's, and that for electrons is the insulator's conduction edge less the channel's. By our own rule, the glass's valence edge passes over one filled level for every 20 anions, which in oxides usually puts it 0.2 to 0.7 eV under the highest, and with nitrogen can put it further. Its conduction edge passes over up to as many empty levels that are spread over fewer than ten atoms.", "run_times": ["r²SCAN and HSE06 on the channel's crystal in our DFT code (8 atoms): 26 s on 16 vCPUs (Intel Xeon).", "melt, quench and vibrations of the glass with PET-MAD, 6 runs (108 atoms): 950 to 2,471 s each on 4 vCPUs (AMD EPYC, Intel Xeon).", "r²SCAN relaxation of the glass in our DFT code, 6 runs (108 atoms): 266 to 826 s each on 16 vCPUs (AMD EPYC, Intel Xeon).", "levels of the glass in our DFT code, once with HSE06 and twice with dielectric-dependent PBE0, 6 runs (108 atoms): 494 to 884 s each on 16 vCPUs (AMD EPYC, Intel Xeon).", "melt and quench of the insulator on the channel with PET-MAD, 10 runs (219 atoms): 576 to 1,188 s each on 16 vCPUs (AMD EPYC, Intel Xeon).", "r²SCAN relaxation of the stack in our DFT code, 10 runs (219 atoms): 165 to 407 s each on 16 vCPUs (AMD EPYC, Intel Xeon)."]}